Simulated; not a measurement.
{"formula": "Ba3Ga2N4", "space_group": "Pnna", "property": "large polarons", "method": {"name": "r²SCAN, by Fröhlich's model and Feynman's solution of it, from the band masses, the Born charges and the vibrations at Γ", "program": "dft", "known_error": "In our tests on six simple semiconductors and halides, the electrons' coupling lay within 20% of the value that follows from measurements in five (listed by Devreese, arXiv:cond-mat/0004497) and was half of it in CuCl (whose measured phonon we took from memory), and holes, edges of d or f bands and compounds of Pb, Bi or Po weren't tested."}, "notes": ["Masses are in electron masses, at the polar phonons' energy from each band edge, and α is the Fröhlich coupling. The model leaves out short-range forces, which can trap a carrier whatever its α.", "Here k is in the reciprocal vectors of the cell that is given.", "The remaining notes are on the crystal's structure and ground state.", "The gap in r²SCAN is typically 20 to 30% too narrow, by our tests."], "values": {"electron_frohlich_coupling": 1.58, "electron_polaron_binding_meV": 62, "electron_polaron_mass_m_e": 0.54, "hole_frohlich_coupling": null, "hole_polaron_binding_meV": null, "hole_polaron_mass_m_e": null, "mean_longitudinal_polar_phonon_meV": 38}, "structure": {"cell": {"a": 6.21, "b": 10.493, "c": 10.064}, "sites": [["Ba", "4c", 0.25, 0, 0.094], ["Ba", "8e", 0.1102, 0.1557, 0.413], ["Ga", "4c", 0.25, 0, 0.7701], ["Ga", "4d", 0.6638, 0.25, 0.25], ["N", "8e", 0.0217, 0.0964, 0.6716], ["N", "8e", 0.1403, 0.647, 0.6283]], "relaxed_in": "r²SCAN", "starting_structure": "a measured one from the Crystallography Open Database"}, "ground_state": {"method": "r²SCAN", "program": "dft", "energy_above_hull_meV_per_atom": 0, "magnetic_order": "none"}, "notes_on_the_results": {"notes": ["ε∞ is 6.36 and ε₀ is 27.9, and 1/ε∞ − 1/ε₀, as a mean over directions, is 0.121. The longitudinal polar modes that screen most lie between 12 and 74 meV. One mean stands for them only roughly.", "Electrons, at Γ: the conductivity mass is 0.40, and α uses ⟨√m⟩² = 0.41. Summed over the polar modes, α is 1.58, and with a mean phonon of 38 meV the length √(ħ/2mω) is 15.6 Å. The polaron is bound by 61.6 meV, and its mass is 0.54.", "Holes, at the zone-boundary point k = (0, 0.5, 0.5): the conductivity mass is 2.6, and α uses ⟨√m⟩² = 2.5, over 2 bands. Summed over the polar modes, α is 4.01, and with a mean phonon of 37 meV the length √(ħ/2mω) is 6.4 Å. The polaron is bound by 158 meV, and its mass is 9.3. With the band's anisotropy, the coupling is taken to add to the polaron's mass as α = 4.83 would in a round band. The bands' mixing, which is left out, would make the polaron heavier. By direction and band, the masses run from about 1.0 to 28 or more, so one mass stands for them only roughly. None of these numbers for the holes counts as a value, since in r²SCAN another valley, or a flat stretch of the band, lies within 0.05 eV of their edge, and the model leaves that out."]}, "run_times": {"this_property": ["r²SCAN DFPT Γ-point phonons, permittivity and Born charges with their ground state (36 atoms, 24 k-points, 96-point k-mesh for the field's response in a reduced basis): 4.4 min on one H100 GPU.", "r²SCAN single point with band energies, 4 runs (36 atoms, 16 k-points): from 11 s (bands at 7 k-points) to 47 s (bands at 56 k-points) on 16 vCPUs, summing to 96 s.", "Together these used 26 vCPU-minutes and 4.4 min of an H100."]}}